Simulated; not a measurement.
{"material": "amorphous SiO₂/largely crystalline HfO₂ with an oxide layer of 75% Nb and 25% Be", "family": "dipole layers between amorphous silica and largely crystalline hafnia", "design": {"dopant": "Nb", "codopant": "Be", "share": 25}, "added_cations_1e14_per_cm2": {"Be": 1.81, "Nb": 5.44}, "method": "Learned potentials made this structure. NEP89 quenched the two films, and PET-MAD relaxed them, and then, with every mass set to 25 u, melted the middle of the stack at 5000 K, held it at 3200 K for 4.5 ps, cooled it to 1400 K in 9 ps and then to 100 K, and relaxed it. r²SCAN at 500 eV (PAW, Γ point, dipole correction) then relaxed it for up to 12 steps, towards 0.12 eV/Å. Atoms tagged 0 stayed where the potentials put them, and those tagged 2 moved as one body. The undoped stacks' and crystalline oxides' values were calculated beforehand in the DFT code, with the same PAW files. A threshold shift is the vacuum step of a blank, which is the same stack with a layer of HfO₂, less this stack's.", "check_against_measurements": "This method missed its check: for six elements, differences between mean shifts were 0.32 V off, where 0.25 was allowed and predicting no change gives 0.44. That supports a large change's direction, and not its size. The other quantities are unchecked. No measured shift was compared for Be. No measured shift was compared for Nb.", "limits": "There is no silicon channel, gate metal or fixed charge, and the layer was put at the interface by hand. The potentials have no explicit long-range electrostatics. PET-MAD's energies favour large dipoles more than r²SCAN's do, so it probably exaggerates differences between layers. The slab's free faces can set its gap. The melt's height is fixed by an assumed volume for each oxide, which the added thickness mostly repeats.", "note": "This is one small glass. Its step scatters from glass to glass by 0.6 to 1.2 V, depending on the layer, so only the mean of many is a prediction. A state's shares are as the DFT code divides it among the atoms, and another division would give other shares.", "zero_of_the_shifts": "The blank only adds HfO₂ to HfO₂, which should shift nothing, yet its vacuum step lies 0.26 ± 0.05 V from that of the stack with no layer, for an unknown cause. So the zero of these shifts is unsure by about that much, and those from the blank were mostly more negative than the measured ones. This layer's mean shift is negative from the blank and positive from the stack with no layer, so the calculation doesn't show which way it moves a threshold.", "threshold_shift_of_all_cells_V": {"mean": -0.161, "standard_error": 0.064, "cells": 128, "mean_from_the_stack_with_no_layer": 0.104}, "r2SCAN": {"vacuum_step_hafnia_less_silica_eV": -0.985, "slab_gap_eV": 2.746, "highest_filled_state_shares": {"O": 0.95, "Si": 0.0, "Hf": 0.05, "Nb": 0.0, "Be": 0.0}, "lowest_empty_state_shares": {"O": 0.31, "Si": 0.0, "Hf": 0.02, "Nb": 0.66, "Be": 0.0}, "threshold_shift_V": -0.692, "largest_force_left_eV_per_angstrom": 0.116, "dopants": {"Be": {"effective_coordination_number": 3.45, "oxygen_bond_angstrom": 1.601, "share_of_its_oxygens_on_Si": 0.33, "share_of_its_oxygens_on_Hf": 0.33}, "Nb": {"effective_coordination_number": 4.89, "oxygen_bond_angstrom": 1.934, "share_of_its_oxygens_on_Si": 0.21, "share_of_its_oxygens_on_Hf": 0.5}}, "Si_O_Si_bridges": 44, "oxygens_on_one_Si": 8, "O_O_bonds": 0}, "structure_from_the_learned_potentials": {"cell_angstrom": [10.5, 10.5, 29.0], "elements": "O O O O Si O O Si Si Si O O Si O O O O Si Si O O O O O Si Si O Si O O O O O Si Si Si O Si Si Si Si O O O O O O Si O O O O O O O O O O Si Si Si O O Si O O Si O O O Si O O O Hf O O Hf O O O Hf O O Hf O Hf Hf O O O O Hf Hf Hf O O O Hf Hf O O O O O O O Hf Hf Hf Hf O O Hf Hf O O O O Hf O O Hf Hf O Hf O Hf O O O Hf O O O O O O Hf O O O O O O O O Nb Be O Nb Nb O O Nb Nb O O O Nb O O O Be O O O O O", "tags": "0100101111100111011011101001101010000000011100100110101000010000011011102121121212222122211211122112222222111111122211111211211212121212222212111111111111111111111111111", "positions_angstrom": [[6.782, 2.084, 7.314], [8.526, 5.903, 10.112], [2.41, 1.189, 8.111], [6.141, 0.869, 5.074], [0.722, 6.46, 11.175], [6.708, 7.78, 6.343], [4.695, 7.76, 11.636], [10.343, 1.02, 11.377], [8.365, 6.627, 11.582], [6.037, 8.492, 12.167], [2.529, 3.043, 11.939], [4.824, 8.987, 5.195], [7.979, 6.825, 6.761], [4.809, 2.418, 14.639], [4.492, 6.179, 9.74], [0.222, 7.128, 9.788], [10.348, 5.186, 7.996], [2.419, 0.348, 9.559], [9.544, 6.408, 8.92], [9.706, 1.882, 7.717], [1.272, 0.685, 10.67], [4.134, 9.923, 17.913], [6.206, 4.109, 17.089], [5.014, 4.557, 7.511], [5.227, 0.831, 10.966], [10.426, 5.354, 6.381], [1.465, 5.712, 5.929], [1.049, 3.666, 12.109], [2.196, 9.314, 9.098], [2.702, 5.34, 8.206], [0.764, 4.844, 11.053], [10.083, 3.88, 5.824], [10.426, 2.552, 11.896], [9.359, 0.531, 8.551], [7.016, 2.098, 5.701], [4.957, 0.007, 5.802], [5.346, 5.989, 5.253], [6.513, 0.741, 8.171], [1.21, 9.049, 7.834], [5.143, 7.518, 5.862], [9.977, 2.309, 6.17], [7.454, 7.992, 11.489], [6.048, 7.959, 13.712], [2.751, 8.524, 16.188], [9.336, 6.486, 5.885], [7.905, 10.429, 8.19], [3.786, 0.443, 10.372], [2.366, 6.455, 7.08], [0.948, 1.643, 5.835], [5.842, 10.092, 11.84], [6.16, 1.125, 9.687], [7.331, 5.355, 6.95], [5.703, 8.355, 16.373], [8.602, 1.874, 5.361], [4.014, 3.612, 9.799], [1.222, 7.476, 7.625], [6.362, 3.542, 5.301], [3.753, 7.246, 6.726], [2.174, 0.802, 6.515], [3.885, 6.451, 11.231], [5.979, 4.816, 6.231], [10.334, 9.829, 8.11], [5.356, 10.391, 7.4], [4.13, 4.898, 8.828], [1.809, 9.721, 6.487], [2.292, 6.839, 11.449], [4.002, 3.476, 11.429], [3.577, 0.885, 5.695], [9.311, 0.84, 10.144], [4.242, 5.014, 12.005], [5.863, 1.19, 14.848], [8.545, 7.534, 8.08], [7.705, 5.657, 22.099], [4.934, 5.292, 15.002], [2.453, 6.776, 22.396], [2.474, 7.068, 20.304], [2.42, 3.917, 16.065], [9.455, 1.524, 22.397], [9.712, 3.953, 15.929], [7.703, 8.183, 21.907], [9.485, 4.461, 20.12], [4.203, 4.192, 23.496], [4.195, 2.935, 21.913], [5.953, 8.148, 23.859], [2.453, 1.527, 22.397], [7.474, 6.828, 18.141], [5.955, 6.774, 22.391], [4.202, 9.441, 23.494], [2.456, 5.342, 23.926], [7.329, 1.113, 14.038], [8.038, 9.247, 15.097], [0.7, 8.182, 21.91], [4.324, 8.538, 19.855], [2.479, 0.61, 18.546], [4.207, 3.197, 19.79], [5.956, 5.34, 23.919], [0.701, 2.933, 21.915], [2.483, 9.646, 19.924], [4.458, 3.686, 16.108], [5.954, 1.525, 22.396], [9.454, 2.897, 23.867], [2.451, 8.149, 23.865], [5.953, 0.089, 23.922], [2.454, 0.091, 23.923], [4.203, 0.41, 22.104], [7.703, 2.932, 21.912], [9.726, 9.827, 19.829], [9.551, 6.064, 18.484], [7.836, 3.292, 19.861], [0.657, 3.306, 19.812], [0.698, 8.548, 19.852], [5.04, 2.26, 11.775], [0.892, 6.499, 15.606], [0.703, 9.438, 23.494], [7.704, 9.437, 23.492], [9.454, 0.087, 23.924], [0.721, 4.821, 18.208], [4.125, 1.974, 18.106], [4.116, 7.266, 18.15], [5.761, 5.866, 18.556], [5.59, 6.92, 20.227], [7.704, 0.408, 22.105], [2.442, 5.874, 18.727], [5.933, 0.643, 18.418], [9.453, 8.146, 23.862], [9.536, 0.645, 18.451], [2.55, 1.805, 20.209], [7.705, 4.191, 23.492], [4.031, 4.682, 18.151], [9.452, 5.34, 23.921], [0.745, 1.87, 18.329], [0.704, 4.189, 23.499], [5.848, 9.728, 19.769], [5.952, 2.9, 23.864], [7.793, 1.918, 18.324], [0.704, 0.406, 22.104], [0.706, 5.655, 22.106], [2.452, 2.899, 23.869], [9.456, 6.774, 22.392], [4.195, 8.185, 21.91], [9.471, 1.894, 20.197], [4.203, 5.659, 22.104], [5.879, 1.842, 20.128], [9.754, 7.041, 20.145], [0.131, 9.616, 15.164], [5.14, 10.291, 14.714], [2.443, 4.338, 20.083], [7.902, 3.171, 16.528], [4.163, 8.541, 17.01], [0.844, 9.891, 17.797], [8.985, 0.236, 14.522], [7.657, 8.297, 16.805], [9.82, 0.255, 12.735], [8.404, 4.314, 18.0], [0.834, 4.663, 15.441], [6.684, 5.62, 14.319], [0.925, 4.289, 13.61], [7.368, 3.895, 14.815], [6.372, 1.56, 16.392], [0.94, 8.435, 16.344], [6.037, 4.346, 19.847], [7.622, 6.572, 15.468], [9.926, 6.834, 12.152], [5.636, 8.888, 14.87], [7.492, 5.674, 12.573], [9.12, 1.378, 16.058], [9.482, 7.748, 17.018], [1.039, 7.326, 18.193], [7.738, 9.903, 17.787]]}, "structure_after_r2SCAN": {"cell_angstrom": [10.5, 10.5, 29.0], "elements": "O O O O Si O O Si Si Si O O Si O O O O Si Si O O O O O Si Si O Si O O O O O Si Si Si O Si Si Si Si O O O O O O Si O O O O O O O O O O Si Si Si O O Si O O Si O O O Si O O O Hf O O Hf O O O Hf O O Hf O Hf Hf O O O O Hf Hf Hf O O O Hf Hf O O O O O O O Hf Hf Hf Hf O O Hf Hf O O O O Hf O O Hf Hf O Hf O Hf O O O Hf O O O O O O Hf O O O O O O O O Nb Be O Nb Nb O O Nb Nb O O O Nb O O O Be O O O O O", "tags": "0100101111100111011011101001101010000000011100100110101000010000011011102121121212222122211211122112222222111111122211111211211212121212222212111111111111111111111111111", "positions_angstrom": [[6.782, 2.084, 7.314], [8.643, 5.928, 10.139], [2.41, 1.189, 8.111], [6.141, 0.869, 5.074], [0.888, 6.547, 11.132], [6.708, 7.78, 6.343], [4.954, 7.658, 11.736], [10.459, 1.169, 11.314], [8.553, 6.727, 11.566], [6.248, 8.531, 12.171], [2.608, 3.024, 11.942], [4.824, 8.987, 5.195], [7.979, 6.825, 6.761], [5.323, 2.679, 14.593], [4.543, 6.184, 9.721], [0.293, 7.171, 9.757], [10.348, 5.186, 7.996], [2.479, 0.356, 9.54], [9.6, 6.434, 8.912], [9.706, 1.882, 7.717], [1.368, 0.828, 10.609], [4.727, 10.297, 17.853], [6.799, 4.421, 17.096], [5.014, 4.557, 7.511], [5.276, 0.819, 10.96], [10.426, 5.354, 6.381], [1.465, 5.712, 5.929], [1.188, 3.773, 12.102], [2.197, 9.324, 9.098], [2.702, 5.34, 8.206], [0.967, 4.932, 11.006], [10.083, 3.88, 5.824], [10.512, 2.701, 11.871], [9.359, 0.531, 8.551], [7.016, 2.098, 5.701], [4.957, 0.007, 5.802], [5.346, 5.989, 5.253], [6.513, 0.741, 8.171], [1.21, 9.049, 7.834], [5.143, 7.518, 5.862], [9.977, 2.309, 6.17], [7.654, 8.094, 11.43], [6.415, 8.128, 13.741], [3.333, 8.853, 16.123], [9.336, 6.486, 5.885], [7.905, 10.429, 8.19], [3.854, 0.379, 10.351], [2.366, 6.455, 7.08], [0.948, 1.643, 5.835], [5.923, 10.098, 11.825], [6.19, 1.143, 9.68], [7.331, 5.355, 6.95], [6.271, 8.623, 16.398], [8.602, 1.874, 5.361], [4.037, 3.61, 9.792], [1.222, 7.476, 7.625], [6.362, 3.542, 5.301], [3.753, 7.246, 6.726], [2.174, 0.802, 6.515], [4.028, 6.461, 11.244], [5.979, 4.816, 6.231], [10.334, 9.829, 8.11], [5.356, 10.391, 7.4], [4.13, 4.898, 8.828], [1.809, 9.721, 6.487], [2.452, 6.952, 11.419], [4.068, 3.471, 11.422], [3.577, 0.885, 5.695], [9.378, 0.904, 10.137], [4.301, 5.004, 11.994], [6.403, 1.481, 14.819], [8.545, 7.534, 8.08], [8.329, 6.115, 22.032], [5.437, 5.528, 15.1], [3.077, 7.234, 22.329], [3.079, 7.49, 20.236], [2.999, 4.166, 15.967], [10.079, 1.983, 22.33], [10.319, 4.204, 15.95], [8.327, 8.642, 21.84], [10.093, 4.882, 20.066], [4.827, 4.651, 23.429], [4.819, 3.394, 21.846], [6.578, 8.607, 23.792], [3.077, 1.986, 22.33], [8.1, 7.165, 18.154], [6.58, 7.233, 22.324], [4.827, 9.9, 23.427], [3.08, 5.8, 23.859], [7.854, 1.41, 14.015], [8.496, 9.513, 15.049], [1.324, 8.641, 21.843], [4.894, 8.937, 19.788], [3.073, 1.001, 18.47], [4.81, 3.613, 19.732], [6.581, 5.799, 23.852], [1.326, 3.392, 21.848], [3.066, 10.07, 19.866], [5.037, 3.827, 16.187], [6.579, 1.983, 22.329], [10.078, 3.356, 23.8], [3.075, 8.608, 23.798], [6.578, 0.547, 23.855], [3.079, 0.549, 23.856], [4.827, 0.868, 22.037], [8.327, 3.391, 21.845], [10.34, 10.231, 19.72], [10.154, 6.425, 18.46], [8.433, 3.692, 19.791], [1.261, 3.709, 19.743], [1.302, 8.95, 19.783], [5.088, 2.242, 11.757], [1.472, 6.78, 15.556], [1.328, 9.896, 23.427], [8.328, 9.896, 23.426], [10.079, 0.546, 23.857], [1.332, 5.186, 18.146], [4.708, 2.395, 17.996], [4.663, 7.639, 18.099], [6.336, 6.261, 18.494], [6.182, 7.339, 20.14], [8.329, 0.866, 22.038], [3.038, 6.264, 18.675], [6.549, 1.0, 18.389], [10.077, 8.604, 23.795], [10.155, 1.045, 18.349], [3.176, 2.224, 20.126], [8.33, 4.649, 23.425], [4.617, 5.057, 18.11], [10.077, 5.798, 23.854], [1.358, 2.253, 18.26], [1.329, 4.648, 23.432], [6.42, 10.133, 19.759], [6.577, 3.359, 23.797], [8.381, 2.263, 18.286], [1.329, 0.865, 22.037], [1.33, 6.113, 22.038], [3.077, 3.358, 23.802], [10.08, 7.232, 22.325], [4.819, 8.643, 21.843], [10.091, 2.318, 20.111], [4.827, 6.117, 22.038], [6.479, 2.266, 20.053], [10.378, 7.451, 20.09], [0.652, 9.899, 15.101], [5.725, 10.554, 14.753], [3.044, 4.759, 20.041], [8.493, 3.493, 16.498], [4.728, 8.891, 16.972], [1.467, 10.267, 17.685], [9.479, 0.479, 14.506], [8.237, 8.61, 16.8], [10.109, 0.348, 12.678], [9.012, 4.665, 17.955], [1.406, 4.934, 15.4], [7.133, 5.9, 14.415], [1.211, 4.482, 13.572], [7.932, 4.178, 14.815], [6.893, 1.929, 16.355], [1.524, 8.751, 16.279], [6.639, 4.771, 19.798], [8.152, 6.887, 15.489], [10.113, 6.927, 12.128], [6.217, 9.147, 14.886], [7.697, 5.817, 12.598], [9.661, 1.638, 16.05], [10.07, 8.104, 16.974], [1.631, 7.703, 18.13], [8.283, 10.24, 17.742]]}, "run_times": ["melt and quench of 2 cells with the learned potential PET-MAD, 64 runs (169 atoms): 3,645 to 6,798 s each on 4 vCPUs (AMD EPYC).", "r²SCAN relaxation, 128 runs (169 atoms): 113 to 1,267 s each on 16 vCPUs (AMD EPYC, Intel Xeon).", "HSE06 single point, 4 runs (169 atoms): 490 to 841 s each on 16 vCPUs (AMD EPYC, Intel Xeon)."]}